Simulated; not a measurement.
{"formula": "SrLa2Ni2", "space_group": "P4/mbm", "property": "plasma frequency and Fermi velocity", "method": {"name": "r²SCAN", "program": "The DFT code and BoltzTraP2 26.3.1", "known_error": "In our tests on 28 metals, its plasma frequencies missed the measured ones by 13% in the median and were mostly too high, most of all in the magnets Fe and FeSn, at 1.7 and 2.6 times the measured."}, "notes": ["BoltzTraP2 interpolated the bands from 532 irreducible k-points. The sums over the Fermi surface are at 300 K, without spin–orbit coupling. The plasma frequency is Drude's, unscreened. All electrons are taken to have one mean free path λ, which isn't calculated. Correlations that make electrons heavier are left out."], "structure": {"cell": {"a": 8.077, "c": 4.072}, "sites": [["Sr", "2a", 0, 0, 0], ["La", "4h", 0.1526, 0.6526, 0.5], ["Ni", "4g", 0.3892, 0.8892, 0]], "relaxed_in": "r²SCAN", "starting_structure": "a calculated one from the Alexandria database"}, "values": {"plasma_frequency_eV": 2.67, "rms_fermi_velocity_1e5_m_per_s": 2.76, "resistivity_times_mean_free_path_1e-16_ohm_m2": 21.1, "lowest_plasma_frequency_eV": 2.59, "highest_plasma_frequency_eV": 2.82, "resistivity_times_mean_free_path_along_best_axis_1e-16_ohm_m2": 18.8, "resistivity_times_mean_free_path_along_worst_axis_1e-16_ohm_m2": 22.6}, "ground_state": {"method": "r²SCAN", "program": "dft", "energy_above_hull_meV_per_atom": 158, "magnetic_order": "none"}, "notes_on_the_results": {"notes": ["The plasma frequency is 2.59 eV in the ab plane and 2.82 along c, with a root mean square of 2.67. On their own k-mesh, these sums have 0.95 states per eV and atom at the Fermi level.", "The resistivity times λ is 22.6 × 10⁻¹⁶ Ω m² in the ab plane and 18.8 along c, with a harmonic mean of 21.1."]}, "run_times": {"this_property": ["r²SCAN single point with band energies (10 atoms, 160 k-points, bands at 42 k-points): 31 s on 4 vCPUs (Intel Xeon).", "r²SCAN single point with band energies, 6 runs (10 atoms, 160 k-points): from 9 s (bands at 215 k-points) to 32 s (bands at 320 k-points) on 16 vCPUs, summing to 2.4 min.", "BoltzTraP2, band interpolation and Boltzmann transport, 4 runs (10 atoms): from 3 s (8 bands, 42 irreducible k-points) to 4 s (9 bands, 532 irreducible k-points) on 4 vCPUs (AMD EPYC), summing to 13 s.", "Together these used 42 vCPU-minutes."]}}